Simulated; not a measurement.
{"formula": "Rb2LiVO4", "space_group": "Cmc2_1", "property": "Pockels effect", "method": {"name": "r²SCAN perturbation theory for χ⁽²⁾, the Raman tensors, the Born charges and the vibrations at Γ, in a clamped cell at 0 K and at low optical frequency", "program": "The DFT code, with our own scripts for combining those by Veithen, Gonze and Ghosez's formula", "known_error": "In our tests on ten bulk crystals with gaps over 1.5 eV in r²SCAN, a main entry was typically 16% from the measured one and 0.6 to 1.3 times it, but three or four times off against films of AlN and GaN, and other entries were rougher."}, "notes": ["r is in Voigt's notation, with x, y and z along a, b and c. Symmetry gives the entries that aren't listed, and all change sign in the inverted crystal.", "Each largest value is over all polarisations of the light and directions of the field. The field's sense, which isn't given, is the one that makes r positive, and its parts' signs follow that.", "A field E changes the refractive index n by −n³rE/2.", "The remaining notes are on the crystal's structure and ground state.", "In a chromate or an alkali metal's vanadate, the gap in r²SCAN can be too wide, as four were by 15 to 23% in our tests."], "values": {"largest_r_pm_per_V": 2.99, "largest_n3r_pm_per_V": 13.9, "largest_n3r_over_the_permittivity_along_the_field_pm_per_V": 1.85, "of_the_largest_r": {"light_polarised": "at θ = 50° from z and φ = 0° from x", "field": "at θ = 78° from z and φ = 0° from x", "electrons_part_pm_per_V": 1.34, "ions_part_pm_per_V": 1.65, "clamped_permittivity_along_the_field": 7.55, "vibrations_that_give_most": [{"frequency_cm-1": 94, "part_pm_per_V": 1.42, "kinetic_energy": "59% on Rb, 23% on O and 15% on V"}]}, "r_pm_per_V": {"r51": -2.97, "r13": -2.57, "r33": 2.06, "r23": 0.71, "r42": 0.56}, "electrons_parts_pm_per_V": {"r51": -1.29, "r13": -1.3, "r33": 0.68, "r23": 0.32, "r42": 0.31}, "ions_parts_pm_per_V": {"r51": -1.68, "r13": -1.27, "r33": 1.39, "r23": 0.38, "r42": 0.25}, "refractive_indices_for_light_polarised": {"along a": 1.667, "along b": 1.648, "along c": 1.674}}, "structure": {"cell": {"a": 5.859, "b": 11.684, "c": 7.878}, "sites": [["Rb", "4a", 0, 0.062, 0], ["Rb", "4a", 0, 0.3952, 0.1402], ["Li", "4a", 0, 0.2012, 0.4188], ["V", "4a", 0, 0.3091, 0.7008], ["O", "4a", 0, 0.1638, 0.6674], ["O", "4a", 0, 0.3656, 0.5002], ["O", "8b", 0.2385, 0.3535, 0.8074]], "relaxed_in": "r²SCAN", "starting_structure": "a measured one from the Crystallography Open Database"}, "ground_state": {"method": "r²SCAN", "program": "dft", "energy_above_hull_meV_per_atom": 0, "magnetic_order": "none"}, "notes_on_the_results": {"notes": ["The electrons' response keeps r²SCAN's own gap, which is about 4.4 eV on its k-mesh, though a mesh can miss the band edges. The cell is clamped, as above its acoustic resonances, so the part that a piezoelectric strain adds is left out.", "The product n³r is largest for about the same light and field as r.", "The ratio of n³r to the clamped permittivity along the field is largest for about the same light and field as r."]}, "run_times": {"this_property": ["r²SCAN DFPT Raman tensors and χ⁽²⁾ with their ground state (16 atoms, 18 k-points, 48-point k-mesh for the density and further k-points of its own for the field's response): 32 s on 16 vCPUs (AMD EPYC).", "r²SCAN DFPT Γ-point phonons, permittivity and Born charges with their ground state (16 atoms, 45 k-points, further k-points of its own for the field's response): 37 s on 16 vCPUs (AMD EPYC).", "Together these used 18 vCPU-minutes."]}}